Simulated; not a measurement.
{"formula": "NbO", "space_group": "Pm-3m", "property": "Bader charges", "method": {"name": "r²SCAN, with Bader's analysis of the density", "program": "our DFT code", "known_error": "In our tests on over 100 crystals, our DFT code's and VASP's mean charges of an element differed by 0.01 e in the median, and by about 0.3 e at most, in perchlorates, where our DFT code's match a calculation with all the electrons."}, "notes": ["A Bader charge is not an oxidation state: in a salt it's usually smaller, and in an alloy it also counts how the atoms share the space.", "Our own script averages the atoms' charges, and gives any maximum of the density on a bond between two like atoms of a non-metal or metalloid to those atoms.", "Electrons between the atoms, as in an electride, count as an atom's unless the density has a maximum there."], "structure": {"cell": {"a": 4.218}, "sites": [["Nb", "3c", 0, 0.5, 0.5], ["O", "3d", 0.5, 0, 0]], "relaxed_in": "r²SCAN", "starting_structure": "a measured one from the Crystallography Open Database"}, "values": {"mean_charges_e": {"Nb": 1.32, "O": -1.32}, "mean_basin_volumes_Å3": {"Nb": 13.7, "O": 11.4}}, "ground_state": {"method": "r²SCAN", "program": "our DFT code", "energy_above_hull_meV_per_atom": 0, "magnetic_order": "none"}, "run_times": {"this_property": ["Our DFT code, r²SCAN single point with Bader charges (6 atoms, 1,372 k-points): 4 s on 4 vCPUs (AMD EPYC)."]}}